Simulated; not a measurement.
{"formula": "Sr2LaCu9", "space_group": "R-3m", "property": "optical response and colour of a metal", "method": {"name": "r²SCAN", "program": "dft", "known_error": "In our tests on 21 metals, its reflectance near 633 nm missed the measured one by 4 percentage points in the median, but by 19 to 28 in copper, TiN and AuAl₂, and in an earlier test by 38 in VN."}, "notes": ["The spectrum is that of independent particles, without local fields or spin–orbit coupling. The free electrons' damping isn't calculated, but taken as 0.1 eV. The transitions between bands are smeared by 0.1 eV, and their lifetimes, which would smooth peaks and dips, are left out.", "A reflectance is a flat surface's at normal incidence, and the colour is that of its mirror reflection in daylight. They and ε are means over polarisations. The film is free-standing and has that mean ε, and the sunlight is AM1.5G. The sphere is far smaller than the wavelength, and a value for a range is a mean over photon energy.", "r²SCAN puts the filled d bands of Cu too high, so any transitions from them begin too low, in a true metal by some tenths of an eV. r²SCAN misplaces the f levels of La, so the transitions from or to them are unreliable.", "The lowest plasmon is taken as the first energy at which ε₁ rises through zero with an ε₂ under 2, or under 5 if that zero is sharp. The strongest peak of energy loss can lie far higher. Over 8 eV ε₁ often grazes zero, so the plasmon can be many eV wide, and another zero could have counted. Its energy hasn't been tested against measurement."], "values": {"unscreened_plasma_energy_of_free_electrons_eV": 3.45, "least_unscreened_plasma_energy_over_polarisations_eV": 3.36, "polarisation_of_plasmon_and_onset": "none, as they are those of the mean ε", "lowest_plasmon_eV": 10.76, "interband_onset_eV": null, "reflectance_percent": {"450 nm": 52, "550 nm": 58, "633 nm": 61, "650 nm": 62}, "permittivity_at_633_nm": {"ε1": -7.7, "ε2": 13}, "interband_ε2": {"0.5 eV": 97, "0.75 eV": 60, "1 eV": 39, "1.25 eV": 33, "1.5 eV": 20, "2 eV": 13, "3 eV": 8.5, "5 eV": 5.7}, "plasmonic_quality_−ε1/ε2_at_633_nm": 0.6, "colour_CIELAB": {"L*": 80, "a*": 2, "b*": 5, "C*": 6}, "sunlight_absorbed_by_an_opaque_piece_percent": 34, "daylight_through_a_10_nm_film_percent": 35, "width_of_hyperbolic_range_eV": 0.0, "absorption_of_a_small_sphere_in_water_um2_per_um3": {"400 to 700 nm": 25, "700 to 1350 nm": 4.5}, "mean_interband_ε2_from_800_to_2500_nm": 46}, "structure": {"cell": {"a": 5.296, "c": 25.542}, "sites": [["Sr", "6c", 0, 0, 0.1431], ["La", "3a", 0, 0, 0], ["Cu", "3b", 0, 0, 0.5], ["Cu", "6c", 0, 0, 0.3302], ["Cu", "18h", 0.1607, 0.8393, 0.4114]], "relaxed_in": "r²SCAN", "starting_structure": "a calculated one from the Alexandria database"}, "ground_state": {"method": "r²SCAN", "program": "dft", "energy_above_hull_meV_per_atom": 79, "magnetic_order": "none"}, "notes_on_the_results": {"notes": ["The free electrons' plasma energy is 3.45 eV (3.4 across c and 3.6 along c). With the transitions between bands, the lowest plasmon lies at 10.76 eV, where the mean ε₁ rises through zero and ε₂, with the free electrons' part, is 1.3.", "The mean ε₂ of the transitions between bands is already over 1 at 0.3 eV, the lowest energy that is looked at, so no onset is given. A clear window, in which it stays under 1 just above the plasmon, is looked for only where the plasmon lies under 5 eV.", "At 633 nm, depending on the polarisation, it reflects 60% across c and 64% along c, a contrast of 4 points.", "The absorption of a small sphere of it in water has no strong, clear peak between 0.5 and 5 eV, but rises to 85 μm² per μm³ by 5 eV. The sphere's plasmon needs ε₁ near −3.5 and a small ε₂."]}, "run_times": {"this_property": ["r²SCAN single point with independent-particle optics (12 atoms, 320 k-points, 187 bands, k·p interpolation between the k-points): 85 s on 4 vCPUs (AMD EPYC)."]}}